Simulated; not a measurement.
{"formula": "CsBiUO6", "space_group": "Imma", "property": "Bader charges", "method": {"name": "r²SCAN, with Bader's analysis of the density", "program": "our DFT code", "known_error": "In our tests on over 100 crystals, our DFT code's and VASP's mean charges of an element differed by 0.01 e in the median, and by about 0.3 e at most, in perchlorates, where our DFT code's match a calculation with all the electrons."}, "notes": ["A Bader charge is not an oxidation state: in a salt it's usually smaller, and in an alloy it also counts how the atoms share the space.", "Our own script averages the atoms' charges, and gives any maximum of the density on a bond between two like atoms of a non-metal or metalloid to those atoms.", "The values leave out spin–orbit coupling.", "The remaining notes are on the crystal's structure and ground state.", "Where empty 5f levels set the gap, that in r²SCAN can be far narrower than a hybrid functional's, and we haven't tested it against measurement.", "With spin–orbit coupling a gap in r²SCAN is usually too narrow, so it needn't be nearer the real one than the gap without."], "structure": {"cell": {"a": 7.607, "b": 7.987, "c": 11.097}, "sites": [["Cs", "4e", 0, 0.25, 0.615], ["Bi", "4c", 0.25, 0.25, 0.25], ["U", "4a", 0, 0, 0], ["O", "4e", 0, 0.25, 0.3267], ["O", "4e", 0, 0.25, 0.9398], ["O", "16j", 0.1894, 0.0612, 0.1235]], "relaxed_in": "r²SCAN", "starting_structure": "a calculated one from the Alexandria database"}, "values": {"mean_charges_e": {"Cs": 0.92, "Bi": 2.65, "U": 3.04, "O": -1.1}, "mean_basin_volumes_Å3": {"Cs": 41.0, "Bi": 12.7, "U": 14.2, "O": 16.7}}, "ground_state": {"method": "r²SCAN", "program": "our DFT code", "energy_above_hull_meV_per_atom": 18, "magnetic_order": "none"}, "run_times": {"this_property": ["Our DFT code, r²SCAN single point with Bader charges (18 atoms, 5×5×5 k-mesh): 44 s on 4 vCPUs (Intel Xeon)."]}}